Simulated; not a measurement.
{"material": "amorphous Dy₀.₇Zr₀.₃O₁.₄₁N₀.₁₆ on InSb", "family": "amorphous insulators on silicon, germanium and other cubic channels", "design": {"channel": "InSb", "host": "Dy", "guest": "Zr", "share": 0.3, "nitrogen": 0.1}, "what": "band alignment of amorphous Dy₀.₇Zr₀.₃O₁.₄₁N₀.₁₆ and InSb(001), as the mean of 10 stacks", "method": "A stack is periodic, with two abrupt interfaces on InSb(001), and has no native oxide, interlayer, hydrogen or fixed charge. Both of the channel's faces end in In. The insulator has just enough extra anions to take the electrons of the faces' cut bonds. The insulator was melted and quenched between the faces by the learned potential PET-MAD, with every mass set to 25 u, under restraints that keep the channel whole, its back bonds free of anions, the anions apart and the film unpolarised. Then r²SCAN relaxed it for up to about eight steps at one k-point, with the channel's inner planes held, and lined up the two sides by the potentials at their atoms. The insulator's edges are medians over 6 cells of the glass alone, which PET-MAD quenched and r²SCAN relaxed. They are from PBE0 with 1/ε∞ of exact exchange, in one snapshot of PET-MAD's zero-point and 300 K vibrations. The channel's edges are HSE06's at r²SCAN's lattice, with the valence edge raised as spin–orbit coupling raises r²SCAN's. The code is our DFT code, but for the channel's lattice and spin–orbit shift and the glass's ε∞, which are VASP's. The optical permittivity is from r²SCAN in VASP.", "check_against_measurements": {"summary": "This method failed its check, against internal photoemission from one group on 12 channels and photoemission from seven groups on silicon. Between channels, a change in the insulator's conduction edge over the channel's valence edge was 0.68 eV off (root mean square), where 0.5 was allowed and predicting no change gives 0.70. A change of insulator was 0.69 eV off for electrons, against 0.64, and 0.87 for holes, against 0.92. Without silica, both were about twice as far off as predicting no change. Against internal photoemission, the conduction edges of insulators other than silica lay 0.5 eV too low on silicon, on average, and 0.5 eV too high on germanium. Barriers for holes were 0.7 eV too high on average, and Al₂O₃'s and HfO₂'s on silicon 0.9 to 2.3 eV too high. Nine of the alloy channels weren't compared, SiGe among them. The channel's gap, which the barrier for electrons subtracts, is unchecked, as are the density, the permittivity and the bonds.", "properties": {}}, "known_limit": "Where our DFT code holds a lanthanide's 4f shell in the core, it uses pslibrary's PAW files with an added f projector. That projector was set by agreement with VASP, so a repeat in VASP isn't wholly independent.", "caveats": ["The potential feels no long-range field, and it sets where the ions near the interface end up, and so the interface's dipole. Melting eight pairs again in r²SCAN moved their mean barriers by up to 0.7 eV, and the standard errors leave that out.", "A stack has a gap if r²SCAN gives it over 0.3 eV at its one k-point. The others are averaged in, and the mean is unsound if they are the majority.", "The learned potential treated Dy as Y. DFT has Dy with its 4f shell in the core, so the edges leave out any 4f levels.", "By our own rule, a cell is partly crystallised if its cations' strongest Bragg peak is over half a perfect crystal's. Glassy ones have 0.15 to 0.4 of it, and some lie between.", "The hybrid's gaps of these glasses can miss those of real films by about 2 eV either way. Silica's is 9.9 eV against a measured 8.9 (Afanas'ev and Stesmans, 2000)."], "caution": "Some of these results are doubtful; see the notes after them.", "percent_of_stacks_with_a_gap": 80.0, "channel_gap_ev": 0.017, "values": {"electron_barrier_ev": 2.885, "hole_barrier_ev": 1.721, "insulator_gap_ev": 4.622, "density_g_cm3": 7.318, "optical_permittivity": 4.23}, "standard_errors_of_sampling": {"electron_barrier_ev": 0.075, "hole_barrier_ev": 0.087, "insulator_gap_ev": 0.068, "density_g_cm3": 0.071, "optical_permittivity": 0.039}, "standard_deviation_between_stacks_ev": 0.184, "with_the_glass_edges_from": {"r2scan": {"electron_barrier_ev": 2.387, "hole_barrier_ev": 1.005}, "hse06": {"electron_barrier_ev": 2.708, "hole_barrier_ev": 1.529}, "dielectric_dependent_pbe0_at_rest": {"electron_barrier_ev": 3.008, "hole_barrier_ev": 1.824}}, "partly_crystallised_but_counted_with_the_rest": {"stacks": "0 of 10", "cells_of_the_glass": "2 of 6"}, "definitions": "The barrier for holes is the channel's valence edge less the insulator's, and that for electrons is the insulator's conduction edge less the channel's. By our own rule, the glass's valence edge passes over one filled level for every 20 anions, which in oxides usually puts it 0.2 to 0.7 eV under the highest, and with nitrogen can put it further. Its conduction edge passes over up to as many empty levels that are spread over fewer than ten atoms.", "notes_on_the_results": {"caveats": ["The channel has next to no gap in this calculation, and any that the real one has would lower the barrier for electrons."]}, "run_times": ["r²SCAN and HSE06 on the channel's crystal in our DFT code (8 atoms): 59 s on 16 vCPUs (AMD EPYC).", "melt, quench and vibrations of the glass with PET-MAD, 6 runs (103 atoms): 1,175 to 1,328 s each on 4 vCPUs (Intel Xeon).", "r²SCAN relaxation of the glass in our DFT code, 6 runs (103 atoms): 231 to 883 s each on 16 vCPUs (AMD EPYC, Intel Xeon).", "levels of the glass in our DFT code, once with HSE06 and twice with dielectric-dependent PBE0, 6 runs (103 atoms): 333 to 841 s each on 16 vCPUs (AMD EPYC, Intel Xeon).", "melt and quench of the insulator on the channel with PET-MAD, 10 runs (272 atoms): 705 to 1,383 s each on 16 vCPUs (AMD EPYC, Intel Xeon).", "r²SCAN relaxation of the stack in our DFT code, 10 runs (272 atoms): 564 to 2,180 s each on 16 vCPUs (Intel Xeon)."]}